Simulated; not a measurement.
{"material": "amorphous La₀.₆Ba₀.₄O₁.₃ on Ge", "family": "amorphous insulators on silicon, germanium and other cubic channels", "design": {"channel": "Ge", "host": "La", "guest": "Ba", "share": 0.4, "nitrogen": 0}, "what": "one periodic stack of amorphous La₀.₆Ba₀.₄O₁.₃ and Ge(001), with two interfaces", "formula": "Ba19La28Ge88O77", "method": "A stack is periodic, with two abrupt interfaces on Ge(001), and has no native oxide, interlayer, hydrogen or fixed charge. The insulator has just enough extra anions to take the electrons of the faces' cut bonds. The insulator was melted and quenched between the faces by the learned potential PET-MAD, with every mass set to 25 u, under restraints that keep the channel whole, its back bonds free of anions, the anions apart and the film unpolarised. Then r²SCAN relaxed it for up to about eight steps at one k-point, with the channel's inner planes held, and lined up the two sides by the potentials at their atoms. The insulator's edges are medians over 6 cells of the glass alone, which PET-MAD quenched and r²SCAN relaxed. They are from PBE0 with 1/ε∞ of exact exchange, in one snapshot of PET-MAD's zero-point and 300 K vibrations. The channel's edges are HSE06's at r²SCAN's lattice, with the valence edge raised as spin–orbit coupling raises r²SCAN's. The code is our DFT code, but for the channel's lattice and spin–orbit shift and the glass's ε∞, which are VASP's.", "check_against_measurements": {"summary": "This method failed its check, against internal photoemission from one group on 12 channels and photoemission from seven groups on silicon. Between channels, a change in the insulator's conduction edge over the channel's valence edge was 0.68 eV off (root mean square), where 0.5 was allowed and predicting no change gives 0.70. A change of insulator was 0.69 eV off for electrons, against 0.64, and 0.87 for holes, against 0.92. Without silica, both were about twice as far off as predicting no change. Against internal photoemission, the conduction edges of insulators other than silica lay 0.5 eV too low on silicon, on average, and 0.5 eV too high on germanium. Barriers for holes were 0.7 eV too high on average, and Al₂O₃'s and HfO₂'s on silicon 0.9 to 2.3 eV too high. Nine of the alloy channels weren't compared, SiGe among them. The channel's gap, which the barrier for electrons subtracts, is unchecked, as are the density, the permittivity and the bonds.", "properties": {}}, "caveats": ["The potential feels no long-range field, and it sets where the ions near the interface end up, and so the interface's dipole. Melting eight pairs again in r²SCAN moved their mean barriers by up to 0.7 eV, and the standard errors leave that out.", "A stack has a gap if r²SCAN gives it over 0.3 eV at its one k-point. The others are averaged in, and the mean is unsound if they are the majority.", "By our own rule, a cell is partly crystallised if its cations' strongest Bragg peak is over half a perfect crystal's. Glassy ones have 0.15 to 0.4 of it, and some lie between.", "The hybrid's gaps of these glasses can miss those of real films by about 2 eV either way. Silica's is 9.9 eV against a measured 8.9 (Afanas'ev and Stesmans, 2000)."], "against_photoemission": "This very pair wasn't compared. In the check's Hf₂La₂O₇ on Ge, the insulator's conduction edge over the channel's valence edge is 0.71 eV above one group's measured value, and the barrier for holes is 0.65 eV below what follows from that group's gap of the insulator. This design may miss by another amount.", "this_stack": {"electron_barrier_ev": 2.525, "hole_barrier_ev": 1.366, "r2scan_gap_at_one_k_point_ev": 0.037}, "mean_of_all_stacks": {"electron_barrier_ev": 2.365, "hole_barrier_ev": 1.526, "percent_with_a_gap": 50.0}, "partly_crystallised": false, "strongest_bragg_peak_of_the_cations": 0.287, "mean_atom_of_the_channel_faces": {"bonds_to_insulator_anions": 1.875, "bonds_to_insulator_cations": 0.0, "bonds_along_the_face": 0.125, "share_with_under_four_bonds": 0.0}, "largest_force_left_ev_angstrom": 0.554, "quench_ps": 14.1, "structure_from_learned_potential": {"lattice_angstrom": [[11.361, 0.0, 0.0], [0.0, 11.361, 0.0], [0.0, 0.0, 39.602]], "sites_fractional": [["Ge", 0.0186, 0.0184, 0.3587], ["Ge", 0.2368, 0.2262, 0.3628], ["Ge", 0.9749, 0.4872, 0.3622], ["Ge", 0.2694, 0.7728, 0.357], ["Ge", 0.4966, 0.9631, 0.3617], ["Ge", 0.7621, 0.2687, 0.359], ["Ge", 0.5276, 0.5178, 0.3645], ["Ge", 0.7383, 0.7294, 0.3507], ["Ge", 0.125, 0.3731, 0.3275], ["Ge", 0.3819, 0.1174, 0.3276], ["Ge", 0.1283, 0.8804, 0.322], ["Ge", 0.3793, 0.6194, 0.3258], ["Ge", 0.6234, 0.3793, 0.3242], ["Ge", 0.8744, 0.127, 0.324], ["Ge", 0.6208, 0.8691, 0.3193], ["Ge", 0.8796, 0.6143, 0.3201], ["Ge", 0.0012, 0.2521, 0.2884], ["Ge", 0.2552, 0.0048, 0.2875], ["Ge", 0.0022, 0.7508, 0.2874], ["Ge", 0.2488, 0.4978, 0.2896], ["Ge", 0.4985, 0.2483, 0.2895], ["Ge", 0.7503, 0.0011, 0.2876], ["Ge", 0.4943, 0.7435, 0.2863], ["Ge", 0.7475, 0.4962, 0.286], ["Ge", 0.125, 0.125, 0.251], ["Ge", 0.375, 0.375, 0.251], ["Ge", 0.125, 0.625, 0.251], ["Ge", 0.375, 0.875, 0.251], ["Ge", 0.625, 0.125, 0.251], ["Ge", 0.875, 0.375, 0.251], ["Ge", 0.625, 0.625, 0.251], ["Ge", 0.875, 0.875, 0.251], ["Ge", 0.0, 0.0, 0.2152], ["Ge", 0.25, 0.25, 0.2152], ["Ge", 0.0, 0.5, 0.2152], ["Ge", 0.25, 0.75, 0.2152], ["Ge", 0.5, 0.0, 0.2152], ["Ge", 0.75, 0.25, 0.2152], ["Ge", 0.5, 0.5, 0.2152], ["Ge", 0.75, 0.75, 0.2152], ["Ge", 0.125, 0.375, 0.1793], ["Ge", 0.375, 0.125, 0.1793], ["Ge", 0.125, 0.875, 0.1793], ["Ge", 0.375, 0.625, 0.1793], ["Ge", 0.625, 0.375, 0.1793], ["Ge", 0.875, 0.125, 0.1793], ["Ge", 0.625, 0.875, 0.1793], ["Ge", 0.875, 0.625, 0.1793], ["Ge", 0.0, 0.25, 0.1434], ["Ge", 0.25, 0.0, 0.1434], ["Ge", 0.0, 0.75, 0.1434], ["Ge", 0.25, 0.5, 0.1434], ["Ge", 0.5, 0.25, 0.1434], ["Ge", 0.75, 0.0, 0.1434], ["Ge", 0.5, 0.75, 0.1434], ["Ge", 0.75, 0.5, 0.1434], ["Ge", 0.125, 0.125, 0.1076], ["Ge", 0.375, 0.375, 0.1076], ["Ge", 0.125, 0.625, 0.1076], ["Ge", 0.375, 0.875, 0.1076], ["Ge", 0.625, 0.125, 0.1076], ["Ge", 0.875, 0.375, 0.1076], ["Ge", 0.625, 0.625, 0.1076], ["Ge", 0.875, 0.875, 0.1076], ["Ge", 0.0044, 0.9903, 0.0726], ["Ge", 0.2578, 0.2495, 0.0718], ["Ge", 0.9943, 0.5019, 0.0722], ["Ge", 0.2523, 0.7518, 0.0686], ["Ge", 0.4987, 0.9991, 0.0692], ["Ge", 0.7478, 0.2567, 0.0727], ["Ge", 0.4969, 0.5023, 0.0699], ["Ge", 0.7525, 0.7492, 0.0704], ["Ge", 0.1254, 0.3771, 0.0404], ["Ge", 0.379, 0.1316, 0.0314], ["Ge", 0.124, 0.8754, 0.0311], ["Ge", 0.3752, 0.6248, 0.031], ["Ge", 0.6311, 0.3837, 0.0349], ["Ge", 0.8784, 0.1251, 0.0428], ["Ge", 0.6275, 0.8709, 0.034], ["Ge", 0.8739, 0.6218, 0.0334], ["Ge", 0.0337, 0.2144, 0.0105], ["Ge", 0.1979, 0.0588, 0.0013], ["Ge", 0.018, 0.7174, 0.9956], ["Ge", 0.2261, 0.5041, 0.9999], ["Ge", 0.5394, 0.2407, 0.9972], ["Ge", 0.7539, 0.0173, 0.0047], ["Ge", 0.5184, 0.7374, 0.9946], ["Ge", 0.7348, 0.5174, 0.9946], ["O", 0.8034, 0.7954, 0.3857], ["La", 0.3132, 0.8098, 0.4438], ["La", 0.158, 0.2716, 0.9349], ["O", 0.152, 0.8799, 0.8926], ["O", 0.7814, 0.4545, 0.9573], ["La", 0.1278, 0.0654, 0.7816], ["Ba", 0.1271, 0.0838, 0.4456], ["O", 0.8018, 0.2489, 0.8636], ["O", 0.3716, 0.5476, 0.9001], ["O", 0.9847, 0.252, 0.9702], ["Ba", 0.842, 0.7206, 0.7615], ["La", 0.0562, 0.8199, 0.841], ["La", 0.7141, 0.7304, 0.8429], ["O", 0.4723, 0.3845, 0.7623], ["O", 0.198, 0.2104, 0.8262], ["Ba", 0.9479, 0.5826, 0.905], ["Ba", 0.7193, 0.3923, 0.8154], ["O", 0.6352, 0.0713, 0.4676], ["Ba", 0.4453, 0.5923, 0.8056], ["O", 0.4202, 0.8419, 0.7656], ["La", 0.7348, 0.0509, 0.7693], ["O", 0.3841, 0.8609, 0.3781], ["O", 0.9414, 0.0589, 0.7504], ["O", 0.0009, 0.5493, 0.4022], ["O", 0.0882, 0.7758, 0.692], ["O", 0.1962, 0.7275, 0.3938], ["O", 0.8688, 0.3759, 0.3744], ["O", 0.8925, 0.8642, 0.8857], ["O", 0.0778, 0.3915, 0.8909], ["O", 0.6292, 0.6298, 0.9798], ["Ba", 0.4909, 0.1923, 0.4278], ["O", 0.6461, 0.1219, 0.9885], ["O", 0.4869, 0.4677, 0.4044], ["O", 0.0238, 0.1259, 0.9026], ["O", 0.079, 0.0552, 0.6623], ["O", 0.4817, 0.3978, 0.8426], ["O", 0.2579, 0.4535, 0.7972], ["La", 0.7453, 0.1784, 0.508], ["O", 0.6847, 0.0283, 0.9084], ["Ba", 0.2436, 0.5023, 0.4096], ["Ba", 0.7996, 0.4063, 0.4403], ["O", 0.7879, 0.1761, 0.6909], ["O", 0.7397, 0.2504, 0.7676], ["O", 0.2798, 0.2679, 0.4035], ["Ba", 0.7242, 0.8146, 0.934], ["O", 0.118, 0.5465, 0.7396], ["La", 0.4848, 0.9851, 0.5009], ["O", 0.8505, 0.8207, 0.5645], ["O", 0.8827, 0.1641, 0.4634], ["O", 0.7638, 0.1762, 0.5716], ["La", 0.9859, 0.7747, 0.4203], ["La", 0.0687, 0.5503, 0.8013], ["O", 0.656, 0.9918, 0.5378], ["Ba", 0.9352, 0.2168, 0.6449], ["La", 0.2721, 0.4394, 0.8666], ["La", 0.7978, 0.9668, 0.593], ["O", 0.3177, 0.6132, 0.4561], ["O", 0.3454, 0.021, 0.4576], ["Ba", 0.3511, 0.7634, 0.8998], ["O", 0.656, 0.6472, 0.7892], ["Ba", 0.2517, 0.9241, 0.6633], ["O", 0.5149, 0.157, 0.6988], ["O", 0.5096, 0.0929, 0.7848], ["Ba", 0.51, 0.5275, 0.4769], ["La", 0.8025, 0.0358, 0.8628], ["O", 0.505, 0.752, 0.8485], ["Ba", 0.4769, 0.0773, 0.9272], ["La", 0.6492, 0.7617, 0.4297], ["La", 0.2135, 0.761, 0.7422], ["La", 0.291, 0.4266, 0.7398], ["La", 0.2208, 0.0655, 0.8682], ["O", 0.7069, 0.8978, 0.7296], ["O", 0.0164, 0.3776, 0.6791], ["O", 0.6317, 0.6365, 0.3742], ["La", 0.6498, 0.0177, 0.6766], ["O", 0.9574, 0.7515, 0.9562], ["O", 0.3755, 0.6188, 0.731], ["O", 0.0743, 0.7632, 0.782], ["O", 0.2712, 0.2107, 0.7552], ["La", 0.5353, 0.7531, 0.7296], ["O", 0.7078, 0.2266, 0.3988], ["Ba", 0.939, 0.2931, 0.7394], ["O", 0.5331, 0.2865, 0.9555], ["O", 0.1276, 0.119, 0.3751], ["La", 0.7825, 0.0434, 0.4268], ["O", 0.2987, 0.2369, 0.896], ["O", 0.126, 0.611, 0.982], ["O", 0.905, 0.6713, 0.8268], ["O", 0.6464, 0.3309, 0.4835], ["O", 0.207, 0.0535, 0.9567], ["O", 0.6032, 0.0084, 0.6189], ["O", 0.4062, 0.9895, 0.8736], ["O", 0.8415, 0.9855, 0.9697], ["La", 0.0009, 0.2585, 0.8495], ["La", 0.0197, 0.9471, 0.9305], ["Ba", 0.7945, 0.222, 0.9372], ["O", 0.4618, 0.8918, 0.6941], ["La", 0.3977, 0.2643, 0.8046], ["O", 0.2404, 0.9486, 0.8169], ["O", 0.4888, 0.8126, 0.9572], ["O", 0.8334, 0.9502, 0.6524], ["O", 0.9528, 0.3819, 0.8041], ["O", 0.7017, 0.9369, 0.8191], ["La", 0.0004, 0.5664, 0.691], ["Ba", 0.5683, 0.4694, 0.9109], ["Ba", 0.6324, 0.3336, 0.7175], ["O", 0.4239, 0.1024, 0.5441], ["O", 0.7061, 0.6055, 0.4578], ["O", 0.8189, 0.8545, 0.4518], ["O", 0.972, 0.9751, 0.3993], ["O", 0.2629, 0.4075, 0.9685], ["O", 0.5132, 0.7917, 0.4738], ["Ba", 0.7536, 0.7962, 0.5128], ["O", 0.1193, 0.861, 0.4528], ["O", 0.9968, 0.0424, 0.8301], ["La", 0.4624, 0.9254, 0.8207], ["O", 0.2069, 0.9627, 0.7289], ["La", 0.9658, 0.9544, 0.697], ["La", 0.3983, 0.0539, 0.7353], ["La", 0.561, 0.1376, 0.5794], ["O", 0.8384, 0.5515, 0.7205], ["O", 0.7285, 0.6237, 0.8916], ["O", 0.5776, 0.9888, 0.3985], ["O", 0.1554, 0.6263, 0.8507]]}, "structure_after_r2scan": {"lattice_angstrom": [[11.361, 0.0, 0.0], [0.0, 11.361, 0.0], [0.0, 0.0, 39.602]], "sites_fractional": [["Ge", 0.0201, 0.0181, 0.3577], ["Ge", 0.2356, 0.2283, 0.3619], ["Ge", 0.976, 0.4891, 0.3606], ["Ge", 0.2682, 0.7732, 0.3563], ["Ge", 0.494, 0.966, 0.3606], ["Ge", 0.7636, 0.2713, 0.3563], ["Ge", 0.5273, 0.5207, 0.3624], ["Ge", 0.7361, 0.731, 0.3517], ["Ge", 0.126, 0.3752, 0.3263], ["Ge", 0.381, 0.12, 0.3267], ["Ge", 0.1284, 0.8804, 0.3212], ["Ge", 0.379, 0.6225, 0.3247], ["Ge", 0.6239, 0.3814, 0.3224], ["Ge", 0.8745, 0.1251, 0.3232], ["Ge", 0.6208, 0.8697, 0.3193], ["Ge", 0.8779, 0.6192, 0.32], ["Ge", 0.0016, 0.252, 0.2882], ["Ge", 0.2551, 0.0054, 0.2871], ["Ge", 0.0022, 0.7515, 0.2869], ["Ge", 0.2498, 0.4989, 0.2888], ["Ge", 0.4986, 0.2491, 0.2886], ["Ge", 0.7499, 0.0003, 0.2871], ["Ge", 0.4956, 0.7451, 0.2859], ["Ge", 0.7494, 0.4986, 0.2856], ["Ge", 0.125, 0.125, 0.251], ["Ge", 0.375, 0.375, 0.251], ["Ge", 0.125, 0.625, 0.251], ["Ge", 0.375, 0.875, 0.251], ["Ge", 0.625, 0.125, 0.251], ["Ge", 0.875, 0.375, 0.251], ["Ge", 0.625, 0.625, 0.251], ["Ge", 0.875, 0.875, 0.251], ["Ge", 0.0, 0.0, 0.2152], ["Ge", 0.25, 0.25, 0.2152], ["Ge", 0.0, 0.5, 0.2152], ["Ge", 0.25, 0.75, 0.2152], ["Ge", 0.5, 0.0, 0.2152], ["Ge", 0.75, 0.25, 0.2152], ["Ge", 0.5, 0.5, 0.2152], ["Ge", 0.75, 0.75, 0.2152], ["Ge", 0.125, 0.375, 0.1793], ["Ge", 0.375, 0.125, 0.1793], ["Ge", 0.125, 0.875, 0.1793], ["Ge", 0.375, 0.625, 0.1793], ["Ge", 0.625, 0.375, 0.1793], ["Ge", 0.875, 0.125, 0.1793], ["Ge", 0.625, 0.875, 0.1793], ["Ge", 0.875, 0.625, 0.1793], ["Ge", 0.0, 0.25, 0.1434], ["Ge", 0.25, 0.0, 0.1434], ["Ge", 0.0, 0.75, 0.1434], ["Ge", 0.25, 0.5, 0.1434], ["Ge", 0.5, 0.25, 0.1434], ["Ge", 0.75, 0.0, 0.1434], ["Ge", 0.5, 0.75, 0.1434], ["Ge", 0.75, 0.5, 0.1434], ["Ge", 0.125, 0.125, 0.1076], ["Ge", 0.375, 0.375, 0.1076], ["Ge", 0.125, 0.625, 0.1076], ["Ge", 0.375, 0.875, 0.1076], ["Ge", 0.625, 0.125, 0.1076], ["Ge", 0.875, 0.375, 0.1076], ["Ge", 0.625, 0.625, 0.1076], ["Ge", 0.875, 0.875, 0.1076], ["Ge", 0.0035, 0.9911, 0.0729], ["Ge", 0.2545, 0.2519, 0.072], ["Ge", 0.9939, 0.5026, 0.0724], ["Ge", 0.2497, 0.7535, 0.0695], ["Ge", 0.4971, 0.0009, 0.0696], ["Ge", 0.7469, 0.2566, 0.0734], ["Ge", 0.4964, 0.5026, 0.0709], ["Ge", 0.7504, 0.7509, 0.0709], ["Ge", 0.121, 0.3763, 0.0396], ["Ge", 0.375, 0.1328, 0.032], ["Ge", 0.1245, 0.8781, 0.0312], ["Ge", 0.3714, 0.6244, 0.0331], ["Ge", 0.6298, 0.3836, 0.036], ["Ge", 0.8769, 0.1262, 0.0433], ["Ge", 0.6244, 0.8722, 0.0342], ["Ge", 0.8746, 0.6256, 0.0341], ["Ge", 0.0302, 0.2121, 0.0098], ["Ge", 0.1966, 0.0608, 0.0015], ["Ge", 0.0178, 0.7221, 0.996], ["Ge", 0.2256, 0.5061, 0.0009], ["Ge", 0.5342, 0.2418, 0.9988], ["Ge", 0.7488, 0.0216, 0.0056], ["Ge", 0.512, 0.7347, 0.9964], ["Ge", 0.7346, 0.5189, 0.9966], ["O", 0.8028, 0.7977, 0.386], ["La", 0.3147, 0.8098, 0.4431], ["La", 0.1459, 0.2912, 0.9333], ["O", 0.1329, 0.8926, 0.892], ["O", 0.7777, 0.4592, 0.9587], ["La", 0.0891, 0.0761, 0.7808], ["Ba", 0.1305, 0.0851, 0.4448], ["O", 0.7817, 0.2503, 0.8678], ["O", 0.3525, 0.5539, 0.9012], ["O", 0.9785, 0.2442, 0.9696], ["Ba", 0.7988, 0.7145, 0.7589], ["La", 0.0266, 0.8346, 0.8422], ["La", 0.6837, 0.73, 0.844], ["O", 0.4239, 0.4023, 0.7526], ["O", 0.1658, 0.2183, 0.8233], ["Ba", 0.9232, 0.5978, 0.9036], ["Ba", 0.6859, 0.396, 0.8203], ["O", 0.6361, 0.072, 0.4627], ["Ba", 0.4215, 0.597, 0.7959], ["O", 0.3838, 0.8604, 0.759], ["La", 0.6845, 0.064, 0.7653], ["O", 0.3819, 0.8637, 0.3762], ["O", 0.9002, 0.0746, 0.7525], ["O", 0.0023, 0.5481, 0.4007], ["O", 0.0534, 0.7749, 0.6932], ["O", 0.1958, 0.7259, 0.3926], ["O", 0.8704, 0.3773, 0.371], ["O", 0.8712, 0.8829, 0.8882], ["O", 0.0606, 0.4088, 0.8904], ["O", 0.6226, 0.6254, 0.9832], ["Ba", 0.4972, 0.2107, 0.4268], ["O", 0.638, 0.1231, 0.9907], ["O", 0.4802, 0.4633, 0.4002], ["O", 0.0259, 0.1423, 0.9028], ["O", 0.0357, 0.0493, 0.6503], ["O", 0.4454, 0.411, 0.8345], ["O", 0.221, 0.4645, 0.7931], ["La", 0.7365, 0.1936, 0.503], ["O", 0.6606, 0.0376, 0.9091], ["Ba", 0.2439, 0.5012, 0.4095], ["Ba", 0.7988, 0.4108, 0.4368], ["O", 0.8128, 0.1484, 0.6836], ["O", 0.7031, 0.2656, 0.768], ["O", 0.2754, 0.2692, 0.4026], ["Ba", 0.707, 0.8307, 0.9352], ["O", 0.0645, 0.5716, 0.7429], ["La", 0.484, 0.9983, 0.4977], ["O", 0.871, 0.8446, 0.5693], ["O", 0.8794, 0.177, 0.4587], ["O", 0.7561, 0.2218, 0.5606], ["La", 0.9855, 0.7749, 0.4215], ["La", 0.0375, 0.5645, 0.8044], ["O", 0.6574, 0.0097, 0.533], ["Ba", 0.9595, 0.2525, 0.648], ["La", 0.2577, 0.4579, 0.8642], ["La", 0.8369, 0.9757, 0.6059], ["O", 0.3217, 0.6109, 0.4548], ["O", 0.3404, 0.0179, 0.4546], ["Ba", 0.3282, 0.7698, 0.8957], ["O", 0.6503, 0.618, 0.7959], ["Ba", 0.1995, 0.9048, 0.6607], ["O", 0.537, 0.1462, 0.7093], ["O", 0.4623, 0.1024, 0.7826], ["Ba", 0.511, 0.532, 0.4796], ["La", 0.7698, 0.0408, 0.861], ["O", 0.4764, 0.7528, 0.8423], ["Ba", 0.4496, 0.0937, 0.925], ["La", 0.6541, 0.7676, 0.4332], ["La", 0.168, 0.7774, 0.7448], ["La", 0.2308, 0.4423, 0.7336], ["La", 0.2016, 0.0762, 0.8662], ["O", 0.6642, 0.8915, 0.7282], ["O", 0.0526, 0.4006, 0.687], ["O", 0.6308, 0.6363, 0.3741], ["La", 0.6333, 0.0129, 0.6748], ["O", 0.956, 0.761, 0.9574], ["O", 0.3222, 0.6388, 0.7251], ["O", 0.0169, 0.7796, 0.7831], ["O", 0.2288, 0.2206, 0.7499], ["La", 0.4822, 0.7701, 0.7192], ["O", 0.7076, 0.2308, 0.3955], ["Ba", 0.9066, 0.3172, 0.7444], ["O", 0.5283, 0.2897, 0.9573], ["O", 0.1255, 0.1222, 0.3729], ["La", 0.7845, 0.0482, 0.4241], ["O", 0.2836, 0.2442, 0.8954], ["O", 0.1241, 0.6131, 0.9837], ["O", 0.8879, 0.6695, 0.8386], ["O", 0.6297, 0.3368, 0.4725], ["O", 0.2056, 0.058, 0.9573], ["O", 0.6382, 0.0295, 0.6167], ["O", 0.3851, 0.9949, 0.8712], ["O", 0.8303, 0.9943, 0.9694], ["La", 0.9777, 0.2704, 0.8512], ["La", 0.0072, 0.9627, 0.9308], ["Ba", 0.7779, 0.2266, 0.9368], ["O", 0.4215, 0.9138, 0.6856], ["La", 0.3535, 0.2805, 0.7975], ["O", 0.2066, 0.9537, 0.8138], ["O", 0.4753, 0.7959, 0.9579], ["O", 0.8065, 0.9039, 0.6576], ["O", 0.9215, 0.3935, 0.8061], ["O", 0.6648, 0.9444, 0.8168], ["La", 0.9697, 0.5813, 0.6918], ["Ba", 0.5437, 0.4946, 0.9223], ["Ba", 0.6008, 0.3583, 0.7193], ["O", 0.4454, 0.144, 0.5331], ["O", 0.7074, 0.6061, 0.4574], ["O", 0.8265, 0.8596, 0.4523], ["O", 0.9776, 0.9727, 0.3981], ["O", 0.2701, 0.4139, 0.9693], ["O", 0.5073, 0.795, 0.473], ["Ba", 0.7706, 0.8261, 0.5183], ["O", 0.1207, 0.86, 0.4526], ["O", 0.9665, 0.0539, 0.8322], ["La", 0.4316, 0.931, 0.8172], ["O", 0.1598, 0.975, 0.7248], ["La", 0.9337, 0.98, 0.6983], ["La", 0.3626, 0.0647, 0.7312], ["La", 0.5815, 0.146, 0.5741], ["O", 0.8031, 0.528, 0.7177], ["O", 0.6956, 0.6393, 0.8951], ["O", 0.5762, 0.9973, 0.3959], ["O", 0.1532, 0.6451, 0.8487]]}, "definitions": "The barrier for holes is the channel's valence edge less the insulator's, and that for electrons is the insulator's conduction edge less the channel's. By our own rule, the glass's valence edge passes over one filled level for every 20 anions, which in oxides usually puts it 0.2 to 0.7 eV under the highest, and with nitrogen can put it further. Its conduction edge passes over up to as many empty levels that are spread over fewer than ten atoms.", "run_times": ["r²SCAN and HSE06 on the channel's crystal in our DFT code (8 atoms): 44 s on 16 vCPUs (Intel Xeon).", "melt, quench and vibrations of the glass with PET-MAD, 6 runs (92 atoms): 1,150 to 1,596 s each on 4 vCPUs (AMD EPYC).", "r²SCAN relaxation of the glass in our DFT code, 6 runs (92 atoms): 134 to 683 s each on 16 vCPUs (AMD EPYC, Intel Xeon).", "levels of the glass in our DFT code, once with HSE06 and twice with dielectric-dependent PBE0, 6 runs (92 atoms): 277 to 799 s each on 16 vCPUs (AMD EPYC, Intel Xeon).", "melt and quench of the insulator on the channel with PET-MAD, 10 runs (212 atoms): 581 to 972 s each on 16 vCPUs (AMD EPYC, Intel Xeon).", "r²SCAN relaxation of the stack in our DFT code, 10 runs (212 atoms): 430 to 1,170 s each on 16 vCPUs (AMD EPYC, Intel Xeon)."]}